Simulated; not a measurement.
{"formula": "Sc2Te2.25Se0.75", "space_group": "Fddd", "property": "random alloy", "of": {"alloy": "Sc2(Te1-xSex)3", "x": 0.25}, "method": {"name": "r²SCAN+rVV10 on a special quasirandom cell of 80 atoms, at 0 K and without the entropy of mixing; the gap is HSE06's without spin–orbit coupling, self-consistent on one k-point, plus what a dense mesh adds in the end members, and with degenerate band edges averaged", "program": "The DFT code, and icet 4.0 for the arrangement", "known_error": "In our tests on 27 semiconductors to which it gave under 1 eV, HSE06 missed the measured gap by 0.2 eV on average; in 15 alloys, mostly of tetrahedral semiconductors, its bowing was 0.2 eV off on average."}, "notes": ["The distances are means over each shared site's 4 nearest atoms.", "Se is spread evenly over 2 kinds of site, though real atoms may prefer one.", "The formation energy is relative to hcp Sc (ferromagnetic in r²SCAN+rVV10, unlike the real metal; the moments lower that metal by about 40 meV per Sc atom), trigonal Se and trigonal Te.", "Coordinates of k are in the reciprocal axes of the conventional cell."], "caution": "Some of these results are doubtful; see the notes after them.", "structure": {"origin_choice": 2, "cell": {"a": 8.11, "b": 11.468, "c": 24.265}, "sites": [["Sc", "16g", 0.125, 0.125, 0.0427], ["Sc", "16g", 0.125, 0.125, 0.3749], [{"Te": 0.75, "Se": 0.25}, "16e", 0.3765, 0.125, 0.125], [{"Te": 0.75, "Se": 0.25}, "32h", 0.1236, 0.3759, 0.5422]], "relaxed_in": "r²SCAN+rVV10", "starting_structure": "one between the relaxed Sc2Te3 and Sc2Se3, both begun in the structure of Sc2Te3, which is a measured one from the Crystallography Open Database"}, "values": {"band_gap_eV": 0.74, "band_gap_with_spin_orbit_eV": 0.47, "gap_type": null, "valence_top_at": "Γ", "conduction_bottom_at": "zone-boundary point k = (0, 1, 0)", "least_direct_gap_eV": 0.74, "bowing_at_this_x_eV": 0.32, "end_members_gaps_in_this_structure_eV": {"Sc2Te3": 0.6, "Sc2Se3": 1.38}, "mixing_energy_meV_per_atom": 15.4, "interaction_parameter_eV_per_shared_site": 0.137, "formation_energy_eV_per_atom": -1.56, "density_g_per_cm3": 5.14, "volume_Å3_per_atom": 28.21, "volume_above_vegards_law_percent": 0.2, "mean_nearest_neighbour_distances_Å": {"Sc–Te": 2.91, "Sc–Se": 2.74}}, "ground_state": {"method": "r²SCAN+rVV10", "program": "dft", "energy_above_hull_meV_per_atom": 15}, "notes_on_the_results": {"notes": ["The direct and indirect gaps are too close to tell which is the smaller.", "The gap with spin–orbit coupling is HSE06's, less the 0.27 eV that the coupling takes from r²SCAN+rVV10's gap in this cell.", "The structure is the supercell's average, in Sc2Te3's symmetry, and the atoms lie up to 0.26 Å from its sites. A learned potential took the relaxation's first steps, and DFT finished it."]}, "run_times": {"this_property": ["r²SCAN+rVV10 single point, 4 runs (20 atoms): from 9 s (25 k-points, spin-polarised, light settings) to 15 s (96 k-points) on 16 vCPUs (AMD EPYC), summing to 48 s.", "r²SCAN+rVV10 single point, 2 runs (20 atoms, 25 k-points): 12 s (light settings) and 15 s on 4 vCPUs (AMD EPYC).", "r²SCAN+rVV10 relaxation (20 atoms, 32 k-points, 5 steps): 15 s on 16 vCPUs (AMD EPYC).", "r²SCAN+rVV10 single point with band energies, 2 runs (20 atoms, 48 k-points): 13 s (bands at 18 k-points) and 22 s (bands at 63 k-points) on 16 vCPUs.", "r²SCAN+rVV10+SOC single point with band energies (20 atoms, 25 k-points, bands at 9 k-points): 26 s on 16 vCPUs (AMD EPYC).", "r²SCAN+rVV10+SOC single point with density of states (20 atoms, 32 k-points, 256-point k-mesh for the density of states): 72 s on 16 vCPUs (AMD EPYC).", "The learned potential PET-MAD, first guess at the structure, which DFT may not use (20 atoms): 9 s on 4 vCPUs (AMD EPYC).", "r²SCAN+rVV10 single point, 3 runs (20 atoms): from 33 s (32 k-points) to 39 s (25 k-points, spin-polarised) on 4 vCPUs (Intel Xeon), summing to 1.8 min.", "r²SCAN+rVV10 single point, 2 runs (20 atoms, 96 k-points): 18 to 30 s each on 16 vCPUs (Intel Xeon).", "r²SCAN+rVV10 relaxation, 2 runs: 7 s (20 atoms, 48 k-points, 4 steps) and 4.2 min (80 atoms, 2×2×2 k-mesh, 5 steps) on 16 vCPUs.", "r²SCAN+rVV10 single point with band energies, 3 runs: from 9 s (20 atoms, 48 k-points, bands at 54 k-points) to 45 s (80 atoms, 1 k-point, bands at 2 k-points) on 16 vCPUs, summing to 65 s.", "r²SCAN+rVV10 single point with band energies, 2 runs (20 atoms, 4 k-points, bands at 2 k-points): 15 to 16 s each on 4 vCPUs (Intel Xeon).", "The learned potential PET-MAD, relaxations of the shaken end members, with the choice of their supercell (80 atoms): 32 s on 4 vCPUs (AMD EPYC).", "HSE06 single point with band energies, 2 runs (20 atoms, 32 k-points, bands at 2 k-points): 35 to 45 s each on 32 vCPUs (Intel Xeon).", "HSE06 single point with band energies, 2 runs (20 atoms, 4 k-points, bands at 2 k-points): 52 to 89 s each on 16 vCPUs (Intel Xeon).", "icet and the learned potential PET-MAD, search for a special quasirandom structure, and its relaxation to start DFT from (80 atoms): 51 s on 4 vCPUs (AMD EPYC).", "r²SCAN+rVV10+SOC single point with band energies, 3 runs (bands at 2 k-points): from 14 s (20 atoms, 4 k-points) to 2.4 min (80 atoms, 1 k-point) on 16 vCPUs (Intel Xeon), summing to 2.8 min.", "HSE06 single point with unfolded bands (80 atoms, 1 k-point, bands at 2 k-points): 33 min on 32 vCPUs (Intel Xeon).", "Together these used 23 vCPU-hours.", "Of these, the runs added for a random alloy's supercell (methods run: r²SCAN+rVV10, a learned potential, HSE06, r²SCAN+rVV10+SOC) used 22 vCPU-hours.", "A calculation may also rest on runs that weren't added for it.", "Its runs, timed or not, include those on its pure end members."]}}